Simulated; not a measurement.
{"formula": "Tl2TeI6", "space_group": "P2_1/c", "property": "band gap", "method": {"name": "HSE06, without phonons or spin–orbit coupling, but for the values that name the coupling", "program": "dft", "known_error": "In our tests on ten halides of Tl or Pb, HSE06 without spin–orbit coupling missed the measured gap by 0.3 eV on average, either way."}, "notes": ["HSE06's band edges were sought on its k-mesh, at points where the ground state's bands lie at or near their edges, and where its own levels pointed to a narrower gap. So a place that symmetry doesn't fix is usually taken from those bands, and is only rough.", "The change that spin–orbit coupling makes to the gap is from HSE06 made self-consistent with it.", "HSE06's band edges weren't searched for again with the coupling, so its gap with that may really be narrower.", "In our tests on five halides of Tl or Pb, HSE06's gap with the coupling was 0.4 to 1.0 eV narrower than the measured one.", "Coordinates of k are in the reciprocal axes of the conventional cell."], "caution": "The crystal's structure or ground state is in some doubt; see the notes after the results.", "values": {"band_gap_eV": 2.06, "gap_type": "indirect", "valence_top_at": "near k = (0.08, 0.19, −0.26)", "conduction_bottom_at": "zone-boundary point k = (0.5, 0, 0)", "least_direct_gap_eV": 2.16, "least_direct_gap_at": "zone-boundary point k = (0.5, 0, 0)", "band_gap_with_spin_orbit_eV": 1.82, "least_direct_gap_with_spin_orbit_eV": 1.87}, "measured": ["Measured: optical gap 1.47 eV (optical)."], "structure": {"cell": {"a": 7.682, "b": 8.34, "c": 13.541, "beta": 123.75}, "sites": [["Tl", "4e", 0.2903, 0.096, 0.753], ["Te", "2a", 0, 0, 0], ["I", "4e", 0.1619, 0.0061, 0.2553], ["I", "4e", 0.2266, 0.6947, 0.0394], ["I", "4e", 0.3616, 0.1917, 0.0443]], "relaxed_in": "r²SCAN+rVV10", "starting_structure": "a measured one from the Crystallography Open Database"}, "ground_state": {"method": "r²SCAN+rVV10", "program": "dft", "energy_above_hull_meV_per_atom": 0, "band_gap_eV": 1.67, "band_gap_with_spin_orbit_eV": 1.47, "magnetic_order": "none"}, "notes_on_the_results": {"notes": ["The remaining notes are on the crystal's structure and ground state.", "Only estimates put some other structures of this formula higher, so one may still be lower. They rest partly on a stored DFT result in the DFT code's r²SCAN+rVV10, and partly on a structure that a learned potential relaxed, and DFT didn't.", "The ground state's band edges weren't searched for again with spin–orbit coupling, so its gap with that may be too wide."]}, "run_times": {"this_property": ["HSE06 single point with band energies (18 atoms, 18 k-points, bands at 8 k-points): 46 s on 32 vCPUs (AMD EPYC).", "HSE06 single point with band energies (18 atoms, 6 k-points, bands at 2 k-points): 17 s on 16 vCPUs (AMD EPYC).", "HSE06+SOC single point with band energies (18 atoms, 6 k-points, bands at 2 k-points): 2.6 min on 32 vCPUs (AMD EPYC).", "Together these used 1.9 vCPU-hours."]}}